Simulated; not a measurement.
{"formula": "Y3WB7", "space_group": "Cmcm", "property": "shifts of the vibrations at Γ with pressure", "method": {"name": "harmonic modes at Γ, from force constants by perturbation theory in r²SCAN, in cells with 2% less and more volume, with the shape and atoms relaxed", "program": "The DFT code, with our own scripts for the modes and their slopes", "known_error": "In our only test on a metal, Sb, the slope was nearly twice the measured one, while in 14 insulators without moments, half of 62 measured slopes, all under 10 cm⁻¹ per GPa, were met within 0.4."}, "notes": ["A Grüneisen parameter is −d ln ν/d ln V, and a slope is that times the frequency over the bulk modulus, both at zero pressure and 0 K.", "In our tests, two codes' Grüneisen parameters differed by up to 0.15 for lines above 170 cm⁻¹, and mostly by up to 0.4 for those from 90 to 150, and none under 90 was compared. For a line near 90 cm⁻¹ that pressure softens fast, they were −5.9 and −4.4.", "In our tests on 20 non-magnetic metals in r²SCAN, 1.5 times the k-points along each axis changed the highest line's Grüneisen parameter by 3% or less in 18, and by 10 and 14% in the other two.", "The k-points can move a metal's low modes far: in our tests a denser mesh raised one by half in one metal, and made a large imaginary one real in another.", "Wavevectors q are in the reciprocal axes of the conventional cell.", "The values leave out spin–orbit coupling."], "caution": "Some of these results are doubtful; see the notes after them.", "structure": {"cell": {"a": 3.468, "b": 15.999, "c": 9.483}, "sites": [["Y", "4c", 0, 0.2436, 0.25], ["Y", "8f", 0, 0.1066, 0.5602], ["W", "4c", 0, 0.0536, 0.25], ["B", "4c", 0, 0.4563, 0.25], ["B", "8f", 0, 0.2724, 0.5337], ["B", "8f", 0, 0.3655, 0.6473], ["B", "8f", 0, 0.4802, 0.5924]], "relaxed_in": "r²SCAN", "starting_structure": "a measured one from the Crystallography Open Database"}, "values": {"highest_mode_slope_cm-1_per_GPa": 5.1, "highest_mode_gruneisen_parameter": 1.17, "least_gruneisen_parameter_of_modes_from_50_cm-1": 0.62, "modes": [{"frequency_cm-1": 136, "symmetry": "Ag", "allowed_in": "Raman", "gruneisen_parameter": 1.0, "slope_cm-1_per_GPa": 0.8, "kinetic_energy_and_motion": "W 69%, Y 26%"}, {"frequency_cm-1": 139, "symmetry": "B1g", "allowed_in": "Raman", "gruneisen_parameter": 1.6, "slope_cm-1_per_GPa": 1.3, "kinetic_energy_and_motion": "W 77%, Y 18%"}, {"frequency_cm-1": 153, "symmetry": "B1u", "allowed_in": "infrared", "gruneisen_parameter": 1.0, "slope_cm-1_per_GPa": 0.9, "kinetic_energy_and_motion": "Y 75%, W 17%"}, {"frequency_cm-1": 158, "symmetry": "Au", "allowed_in": "neither Raman nor infrared", "gruneisen_parameter": 1.4, "slope_cm-1_per_GPa": 1.3, "kinetic_energy_and_motion": "Y 96%"}, {"frequency_cm-1": 162, "symmetry": "B3g", "allowed_in": "Raman", "gruneisen_parameter": 1.3, "slope_cm-1_per_GPa": 1.2, "kinetic_energy_and_motion": "W 66%, Y 31%"}, {"frequency_cm-1": 164, "symmetry": "B1u", "allowed_in": "infrared", "gruneisen_parameter": 1.3, "slope_cm-1_per_GPa": 1.2, "kinetic_energy_and_motion": "Y 85%"}, {"frequency_cm-1": 168, "symmetry": "Ag", "allowed_in": "Raman", "gruneisen_parameter": 1.0, "slope_cm-1_per_GPa": 0.9, "kinetic_energy_and_motion": "Y 89%"}, {"frequency_cm-1": 171, "symmetry": "B3u", "allowed_in": "infrared", "gruneisen_parameter": 1.2, "slope_cm-1_per_GPa": 1.2, "kinetic_energy_and_motion": "Y 65%, W 32%"}, {"frequency_cm-1": 185, "symmetry": "B1g", "allowed_in": "Raman", "gruneisen_parameter": 1.33, "slope_cm-1_per_GPa": 1.4, "kinetic_energy_and_motion": "Y 91%"}, {"frequency_cm-1": 187, "symmetry": "B1g", "allowed_in": "Raman", "gruneisen_parameter": 1.43, "slope_cm-1_per_GPa": 1.5, "kinetic_energy_and_motion": "Y 87%"}, {"frequency_cm-1": 189, "symmetry": "B3g", "allowed_in": "Raman", "gruneisen_parameter": 1.63, "slope_cm-1_per_GPa": 1.7, "kinetic_energy_and_motion": "Y 93%"}, {"frequency_cm-1": 190, "symmetry": "B2g", "allowed_in": "Raman", "gruneisen_parameter": 1.53, "slope_cm-1_per_GPa": 1.6, "kinetic_energy_and_motion": "Y 99%"}, {"frequency_cm-1": 190, "symmetry": "B3u", "allowed_in": "infrared", "gruneisen_parameter": 1.49, "slope_cm-1_per_GPa": 1.6, "kinetic_energy_and_motion": "Y 72%, W 27%"}, {"frequency_cm-1": 192, "symmetry": "B2u", "allowed_in": "infrared", "gruneisen_parameter": 1.18, "slope_cm-1_per_GPa": 1.3, "kinetic_energy_and_motion": "W 55%, Y 43%"}, {"frequency_cm-1": 200, "symmetry": "B2u", "allowed_in": "infrared", "gruneisen_parameter": 1.19, "slope_cm-1_per_GPa": 1.4, "kinetic_energy_and_motion": "Y 98%"}, {"frequency_cm-1": 203, "symmetry": "B3g", "allowed_in": "Raman", "gruneisen_parameter": 1.28, "slope_cm-1_per_GPa": 1.5, "kinetic_energy_and_motion": "Y 84%, W 15%"}, {"frequency_cm-1": 209, "symmetry": "B2u", "allowed_in": "infrared", "gruneisen_parameter": 1.45, "slope_cm-1_per_GPa": 1.7, "kinetic_energy_and_motion": "Y 94%"}, {"frequency_cm-1": 217, "symmetry": "B1u", "allowed_in": "infrared", "gruneisen_parameter": 1.34, "slope_cm-1_per_GPa": 1.6, "kinetic_energy_and_motion": "Y 68%, W 30%"}, {"frequency_cm-1": 217, "symmetry": "Ag", "allowed_in": "Raman", "gruneisen_parameter": 1.67, "slope_cm-1_per_GPa": 2.0, "kinetic_energy_and_motion": "Y 96%"}, {"frequency_cm-1": 226, "symmetry": "B3g", "allowed_in": "Raman", "gruneisen_parameter": 1.48, "slope_cm-1_per_GPa": 1.9, "kinetic_energy_and_motion": "Y 88%"}, {"frequency_cm-1": 231, "symmetry": "Ag", "allowed_in": "Raman", "gruneisen_parameter": 1.39, "slope_cm-1_per_GPa": 1.8, "kinetic_energy_and_motion": "Y 84%, W 15%"}, {"frequency_cm-1": 380, "symmetry": "B1u", "allowed_in": "infrared", "gruneisen_parameter": 1.67, "slope_cm-1_per_GPa": 3.6, "kinetic_energy_and_motion": "B 87%"}, {"frequency_cm-1": 389, "symmetry": "B2u", "allowed_in": "infrared", "gruneisen_parameter": 1.59, "slope_cm-1_per_GPa": 3.5, "kinetic_energy_and_motion": "B 85%"}, {"frequency_cm-1": 396, "symmetry": "Au", "allowed_in": "neither Raman nor infrared", "gruneisen_parameter": 1.17, "slope_cm-1_per_GPa": 2.6, "kinetic_energy_and_motion": "B 98%"}, {"frequency_cm-1": 403, "symmetry": "B3u", "allowed_in": "infrared", "gruneisen_parameter": 1.22, "slope_cm-1_per_GPa": 2.8, "kinetic_energy_and_motion": "B 90%"}, {"frequency_cm-1": 413, "symmetry": "B1u", "allowed_in": "infrared", "gruneisen_parameter": 1.33, "slope_cm-1_per_GPa": 3.1, "kinetic_energy_and_motion": "B 90%"}, {"frequency_cm-1": 437, "symmetry": "B2g", "allowed_in": "Raman", "gruneisen_parameter": 2.77, "slope_cm-1_per_GPa": 6.8, "kinetic_energy_and_motion": "B 99%; stretches B–B"}, {"frequency_cm-1": 437, "symmetry": "B1g", "allowed_in": "Raman", "gruneisen_parameter": 2.73, "slope_cm-1_per_GPa": 6.7, "kinetic_energy_and_motion": "B 95%; stretches B–B"}, {"frequency_cm-1": 439, "symmetry": "B2u", "allowed_in": "infrared", "gruneisen_parameter": 1.44, "slope_cm-1_per_GPa": 3.6, "kinetic_energy_and_motion": "B 97%"}, {"frequency_cm-1": 453, "symmetry": "Ag", "allowed_in": "Raman", "gruneisen_parameter": 1.62, "slope_cm-1_per_GPa": 4.2, "kinetic_energy_and_motion": "B 95%"}, {"frequency_cm-1": 455, "symmetry": "B3g", "allowed_in": "Raman", "gruneisen_parameter": 1.36, "slope_cm-1_per_GPa": 3.5, "kinetic_energy_and_motion": "B 99%"}, {"frequency_cm-1": 471, "symmetry": "B1u", "allowed_in": "infrared", "gruneisen_parameter": 1.26, "slope_cm-1_per_GPa": 3.4, "kinetic_energy_and_motion": "B 99%"}, {"frequency_cm-1": 473, "symmetry": "Ag", "allowed_in": "Raman", "gruneisen_parameter": 1.35, "slope_cm-1_per_GPa": 3.6, "kinetic_energy_and_motion": "B 98%"}, {"frequency_cm-1": 479, "symmetry": "B2u", "allowed_in": "infrared", "gruneisen_parameter": 1.25, "slope_cm-1_per_GPa": 3.4, "kinetic_energy_and_motion": "B 98%; stretches B–B"}, {"frequency_cm-1": 495, "symmetry": "B3u", "allowed_in": "infrared", "gruneisen_parameter": 1.36, "slope_cm-1_per_GPa": 3.8, "kinetic_energy_and_motion": "B 92%"}, {"frequency_cm-1": 500, "symmetry": "B1u", "allowed_in": "infrared", "gruneisen_parameter": 1.11, "slope_cm-1_per_GPa": 3.1, "kinetic_energy_and_motion": "B 97%"}, {"frequency_cm-1": 504, "symmetry": "B3g", "allowed_in": "Raman", "gruneisen_parameter": 1.3, "slope_cm-1_per_GPa": 3.7, "kinetic_energy_and_motion": "B 99%"}, {"frequency_cm-1": 505, "symmetry": "B2u", "allowed_in": "infrared", "gruneisen_parameter": 1.42, "slope_cm-1_per_GPa": 4.1, "kinetic_energy_and_motion": "B 100%"}, {"frequency_cm-1": 506, "symmetry": "B1g", "allowed_in": "Raman", "gruneisen_parameter": 1.25, "slope_cm-1_per_GPa": 3.6, "kinetic_energy_and_motion": "B 98%"}, {"frequency_cm-1": 507, "symmetry": "B3u", "allowed_in": "infrared", "gruneisen_parameter": 1.2, "slope_cm-1_per_GPa": 3.5, "kinetic_energy_and_motion": "B 100%"}, {"frequency_cm-1": 508, "symmetry": "Ag", "allowed_in": "Raman", "gruneisen_parameter": 1.18, "slope_cm-1_per_GPa": 3.4, "kinetic_energy_and_motion": "B 99%"}, {"frequency_cm-1": 509, "symmetry": "Au", "allowed_in": "neither Raman nor infrared", "gruneisen_parameter": 1.32, "slope_cm-1_per_GPa": 3.8, "kinetic_energy_and_motion": "B 98%"}, {"frequency_cm-1": 551, "symmetry": "Au", "allowed_in": "neither Raman nor infrared", "gruneisen_parameter": 0.92, "slope_cm-1_per_GPa": 2.9, "kinetic_energy_and_motion": "B 100%"}, {"frequency_cm-1": 552, "symmetry": "B3g", "allowed_in": "Raman", "gruneisen_parameter": 0.83, "slope_cm-1_per_GPa": 2.6, "kinetic_energy_and_motion": "B 100%"}, {"frequency_cm-1": 558, "symmetry": "B3u", "allowed_in": "infrared", "gruneisen_parameter": 0.97, "slope_cm-1_per_GPa": 3.1, "kinetic_energy_and_motion": "B 99%"}, {"frequency_cm-1": 565, "symmetry": "B2g", "allowed_in": "Raman", "gruneisen_parameter": 1.06, "slope_cm-1_per_GPa": 3.4, "kinetic_energy_and_motion": "B 100%"}, {"frequency_cm-1": 573, "symmetry": "B1g", "allowed_in": "Raman", "gruneisen_parameter": 0.97, "slope_cm-1_per_GPa": 3.1, "kinetic_energy_and_motion": "B 98%"}, {"frequency_cm-1": 575, "symmetry": "B1g", "allowed_in": "Raman", "gruneisen_parameter": 1.02, "slope_cm-1_per_GPa": 3.3, "kinetic_energy_and_motion": "B 100%"}, {"frequency_cm-1": 577, "symmetry": "B2g", "allowed_in": "Raman", "gruneisen_parameter": 1.0, "slope_cm-1_per_GPa": 3.3, "kinetic_energy_and_motion": "B 100%"}, {"frequency_cm-1": 578, "symmetry": "B1u", "allowed_in": "infrared", "gruneisen_parameter": 0.92, "slope_cm-1_per_GPa": 3.0, "kinetic_energy_and_motion": "B 100%; stretches B–B"}, {"frequency_cm-1": 596, "symmetry": "B3g", "allowed_in": "Raman", "gruneisen_parameter": 1.46, "slope_cm-1_per_GPa": 4.9, "kinetic_energy_and_motion": "B 99%; stretches B–B"}, {"frequency_cm-1": 621, "symmetry": "B2u", "allowed_in": "infrared", "gruneisen_parameter": 1.06, "slope_cm-1_per_GPa": 3.7, "kinetic_energy_and_motion": "B 100%; stretches B–B"}, {"frequency_cm-1": 630, "symmetry": "Ag", "allowed_in": "Raman", "gruneisen_parameter": 1.18, "slope_cm-1_per_GPa": 4.2, "kinetic_energy_and_motion": "B 100%; stretches B–B"}, {"frequency_cm-1": 650, "symmetry": "B3g", "allowed_in": "Raman", "gruneisen_parameter": 0.99, "slope_cm-1_per_GPa": 3.6, "kinetic_energy_and_motion": "B 99%; stretches B–B"}, {"frequency_cm-1": 669, "symmetry": "B2u", "allowed_in": "infrared", "gruneisen_parameter": 1.52, "slope_cm-1_per_GPa": 5.8, "kinetic_energy_and_motion": "B 99%; stretches B–B"}, {"frequency_cm-1": 685, "symmetry": "Ag", "allowed_in": "Raman", "gruneisen_parameter": 1.24, "slope_cm-1_per_GPa": 4.8, "kinetic_energy_and_motion": "B 100%; stretches B–B"}, {"frequency_cm-1": 685, "symmetry": "B1u", "allowed_in": "infrared", "gruneisen_parameter": 1.58, "slope_cm-1_per_GPa": 6.1, "kinetic_energy_and_motion": "B 99%; stretches B–B"}, {"frequency_cm-1": 693, "symmetry": "B2u", "allowed_in": "infrared", "gruneisen_parameter": 1.02, "slope_cm-1_per_GPa": 4.0, "kinetic_energy_and_motion": "B 100%; stretches B–B"}, {"frequency_cm-1": 711, "symmetry": "Ag", "allowed_in": "Raman", "gruneisen_parameter": 1.7, "slope_cm-1_per_GPa": 6.8, "kinetic_energy_and_motion": "B 100%; stretches B–B"}, {"frequency_cm-1": 717, "symmetry": "B3g", "allowed_in": "Raman", "gruneisen_parameter": 1.54, "slope_cm-1_per_GPa": 6.2, "kinetic_energy_and_motion": "B 100%; stretches B–B"}, {"frequency_cm-1": 748, "symmetry": "B1u", "allowed_in": "infrared", "gruneisen_parameter": 0.62, "slope_cm-1_per_GPa": 2.6, "kinetic_energy_and_motion": "B 100%; stretches B–B"}, {"frequency_cm-1": 753, "symmetry": "Ag", "allowed_in": "Raman", "gruneisen_parameter": 1.35, "slope_cm-1_per_GPa": 5.8, "kinetic_energy_and_motion": "B 100%; stretches B–B"}, {"frequency_cm-1": 766, "symmetry": "B3g", "allowed_in": "Raman", "gruneisen_parameter": 1.17, "slope_cm-1_per_GPa": 5.1, "kinetic_energy_and_motion": "B 100%; stretches B–B"}], "bulk_modulus_GPa": 177, "percent_change_of_axes_for_1_percent_of_volume": {"a": 0.34, "b": 0.37, "c": 0.29}}, "ground_state": {"method": "r²SCAN", "program": "dft", "energy_above_hull_meV_per_atom": 0, "magnetic_order": "none"}, "notes_on_the_results": {"notes": ["If it's really a metal, free electrons largely hide the infrared lines.", "Its harmonic spectrum, by frozen waves, has a mode of 141i cm⁻¹ at q = (1/2, 1/2, 0), so the crystal may distort at 0 K, and all of this is for the undistorted structure."]}, "run_times": {"this_property": ["r²SCAN relaxation in a fixed cell, 6 runs (22 atoms, 432 k-points): from 23 s to 67 s (both of those: 5 steps) on 16 vCPUs, summing to 3.9 min.", "r²SCAN DFPT Γ-point phonons with their ground state, 3 runs (22 atoms, 432 k-points): 39 to 70 min each on 16 vCPUs, summing to 3.0 h.", "Together these used 48 vCPU-hours."]}}